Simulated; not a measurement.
{"step": "AlHCl* → AlH* + Cl*", "face": "NiAl(110)", "about": "Part of a network of reactions for the thermal atomic layer deposition of NiAl on itself. The slab was cut from the crystal at rev-vdW-DF2's lattice (a = 2.881 Å), and is 6.2 Å thick, with its lowest 50% of atoms held and Al and Ni outermost. In rev-vdW-DF2 it had the lowest surface energy of 8 endings of 5 low-index faces that aren't polar, each in its smallest cell, at chemical potentials midway between those of the film's equilibria with its two neighbouring solids. In rev-vdW-DF2's tests of this slab with Cl, CO and an adatom, a finer k-mesh than the energies' moved an energy of adsorption by up to 0.02 eV (1.2%), a wider cell (where the site was the same) by 0.01 eV (1.1%), and more held layers by 0.04 eV (2.9%), where the percentages are of those energies' mean size.", "method": "Plane-wave PAW DFT in our DFT code. rev-vdW-DF2 made the structures and vibrations, from starts that learned potentials proposed, and r²SCAN+rVV10, optB88-vdW and RPBE are single points on those structures. optB88-vdW is close kin to rev-vdW-DF2, so their agreement shows little, and RPBE has no dispersion, so it binds large fragments too weakly. A star marks what is adsorbed. Each fragment is alone in its cell on a clean face, where a film that grows is crowded and rough. Energies are electronic, with no zero-point energy unless they say so. The slab is Al32Ni32, with its lowest 32 atoms held, in a cell of 0.94 nm² by 22.5 Å, with a dipole correction. Its k-mesh is 2×2 shifted for structures and 3×3 for energies, which are extrapolated from a Gaussian smearing of 0.2 eV. Each energy had a search for lower electronic states. rev-vdW-DF2's also tested for a magnet, and the other methods have spin only where it found one. Wavenumbers are with the slab held still, so by the reduced mass the stretch of a bond to one of its atoms is too low, by up to about half where that atom is much the lighter. Reactants and products are each at their lowest found, and apart, from runs that aren't among those timed here. Atoms count as bonded within 1.22 times the sum of their covalent radii plus 0.1 Å, and hollows of different stacking aren't told apart.", "search": "The learned potential PET-MAD began 18 scans and 40 guesses with the bonds half made, and refined the lowest, which it also tried at 24 other places. Another learned potential climbed from 32 copies of the lowest tops. DFT tried 3 of the lowest paths, and a lower one may exist. Moves between sites and conformers are taken to be faster than the step. One calculator jumped between all these structures, which is the likely cause of any warning on its trajectory's energy.", "known_errors": ["Against 15 barriers of small molecules on Ru, Rh, Ir and NiAl, derived from measurements (three are those of functionals that match molecular beams, one of them RPBE), the mean absolute error was 0.41 eV (46% of the mean size) in rev-vdW-DF2, 0.50 (55%) in r²SCAN+rVV10, 0.35 (39%) in optB88-vdW and 0.16 (18%) in RPBE. On average rev-vdW-DF2 put the 7 from the gas 0.56 eV (77%) too low, the 5 splittings on the surface 0.29 eV (31%) too low and the 3 recombinations 0.28 eV (22%) too high. In rev-vdW-DF2, 29 differences between them of over 0.2 eV (0.87 on average) were 58% off, and 86% had the right sign. So rev-vdW-DF2 missed our pass mark (0.2 eV and 25%, with differences under 50% off and 85% right in sign). RPBE met it. Trends between faces are barely tested. No measured case had a halogen, a precursor or a large ligand, or was on Mo or a silicide.", "In all 26 whole reactions that were checked against tabulated enthalpies (of metal halides, carbonyls and RuO₄), all four methods put the way from the gaseous precursor to the film too far uphill, by a mean 1.6 to 1.9 eV a molecule (47% to 57% of the mean size). Their spread doesn't show this error, and how it's shared among the steps is unknown.", "A random 162 steps were searched again on PET-MAD alone, about three times as hard and from another seed. In rev-vdW-DF2 its top was over 0.1 eV lower (about 14% of a typical barrier) in 24, and that much higher in 11. Only 10 of the lower ones were converged saddles that lead to the products, and those were at most 0.5 eV lower.", "As a test of the program alone, VASP made r²SCAN+rVV10 single points on the same structures for 1099 steps of smaller fragments without spin. Its barriers differed from our DFT code's by a mean 0.004 eV (0.6% of their mean size), and by at most 0.03."], "outcome": "The top is a saddle that was converged on DFT's forces, with a negative curvature along its mode. DFT relaxations from its two sides gave the structures before and after it. Those could stop at 0.05 eV/Å, so either may be a shelf and no true minimum.", "top_above_the_reactants_eV": {"rev-vdW-DF2": 0.62, "r²SCAN+rVV10": 0.7, "optB88-vdW": 0.6, "RPBE": 0.88, "range": "0.28 eV, 40% of their mean size (0.10 eV without RPBE)"}, "reaction_energy_eV": {"rev-vdW-DF2": 0.6, "r²SCAN+rVV10": 0.65, "optB88-vdW": 0.59, "RPBE": 0.85, "range": "0.26 eV, 39% of their mean size (0.06 eV without RPBE)", "signs": "agree"}, "rates": {"about": "By transition-state theory, at kT/h over the highest in free energy of the top and the two sides, with no tunnelling, diffusion or count of equivalent paths. Where two fragments meet, a constant is per site, and is to be multiplied by both coverages. The adsorbate's atoms vibrate harmonically on a rigid slab, with imaginary modes and those under 50 cm⁻¹ raised to that, which understates the entropy of what is loosely bound.", "°C": [200, 300, 400], "forward": {"rev-vdW-DF2_zero_point_change_to_the_top_eV": -0.02, "rev-vdW-DF2_prefactor_over_the_top_at_300_°C_per_s": "1.9e+12", "log10_rate_constant_per_s": {"rev-vdW-DF2": [5.9, 7.0, 7.8], "r²SCAN+rVV10": [5.0, 6.3, 7.2], "optB88-vdW": [6.1, 7.2, 8.0], "RPBE": [3.1, 4.8, 5.9], "range": [3.0, 2.4, 2.1], "range_without_RPBE": [1.1, 0.9, 0.8]}}, "backward": {"rev-vdW-DF2_zero_point_change_to_the_top_eV": 0.0, "rev-vdW-DF2_prefactor_over_the_top_at_300_°C_per_s": "2.4e+12", "log10_rate_constant_per_s": {"rev-vdW-DF2": [12.2, 12.2, 12.3], "r²SCAN+rVV10": [11.9, 12.0, 12.0], "optB88-vdW": [12.2, 12.3, 12.3], "RPBE": [12.1, 12.2, 12.2], "range": [0.3, 0.3, 0.3], "range_without_RPBE": [0.3, 0.3, 0.3]}}}, "in_rev-vdW-DF2": {"apart": {"AlHCl*": "Al to 2 Al and 2 Ni; H to 1 Ni", "AlH*": "Al to 2 Al and 2 Ni", "Cl*": "Cl to 1 Al and 2 Ni"}, "along_the_path": {"before": {"eV_against_the_top_on_the_structures_mesh": -0.43, "parting_Al1–Cl2_Å": 2.26, "bonded": "Al to 2 Al and 2 Ni; Cl to 1 Al"}, "top": {"eV_against_the_top_on_the_structures_mesh": 0.0, "parting_Al1–Cl2_Å": 3.42, "bonded": "Al to 2 Al and 2 Ni; Cl to 1 Al and 1 Ni"}, "after": {"eV_against_the_top_on_the_structures_mesh": 0.0, "parting_Al1–Cl2_Å": 3.5, "bonded": "Al to 2 Al and 2 Ni; Cl to 1 Al and 2 Ni"}}, "at_the_top": {"bonds_to_the_slab_Å": {"Al1–Ni(s)": [2.37, 2.37], "Al1–Al(s)": [2.77, 2.79], "Cl2–Al(s)": [2.33], "Cl2–Ni(s)": [2.52]}, "own_bonds_Å": {"Al1–H3": 1.59}, "bader_charge_e": 0.13, "bader_charges_e": {"Al1": 1.53, "Cl2": -0.71, "H3": -0.68}, "work_function_eV": {"clean": 4.89, "with_it": 4.92}, "d_band_centre_of_the_bonded_atoms_when_clean_eV": -1.53, "largest_move_of_a_slab_atom_Å": 0.11, "wavenumbers_cm-1": "32 75 138 148 214 302 396 404 1876", "structure_Å": "Al1 0.00 0.00 1.79; Cl2 2.87 -1.85 1.85; H3 0.00 0.00 3.38; Al(s) -1.71 1.20 -0.04; Al(s) 1.70 -1.22 -0.06; Ni(s) -0.79 -1.18 -0.11; Ni(s) 0.84 1.12 -0.13; Ni(s) 4.25 -1.19 -0.15"}}, "doubts": ["Some of these results are doubtful; see the notes after them."], "notes_on_the_results": {"doubts": ["On a rigid slab the saddle has no imaginary mode, so its lowest one is left out of the rates."]}, "run_times": ["a search for a fragment's poses with the learned potential PET-MAD (67 atoms): 156 s on 16 vCPUs (AMD EPYC).", "a search for a step's saddles with the learned potential PET-MAD (67 atoms): 637 s on 16 vCPUs (AMD EPYC).", "rev-vdW-DF2 search for a saddle and its ends in our DFT code, with the learned potential PET-MAD choosing the steps, 2 runs (67 atoms): 194 to 455 s each on 16 vCPUs (AMD EPYC).", "rev-vdW-DF2 relaxation of a slab in our DFT code (64 atoms): 23 s on 16 vCPUs (AMD EPYC).", "rev-vdW-DF2 single point on a slab in our DFT code, with a search for lower electronic states, 3 runs (64 to 67 atoms): 11 to 195 s each on 16 vCPUs (AMD EPYC).", "r²SCAN+rVV10 single point on a slab in our DFT code, with a search for lower electronic states, 2 runs (64 to 67 atoms): 71 to 102 s each on 16 vCPUs (AMD EPYC).", "optB88-vdW single point on a slab in our DFT code, with a search for lower electronic states, 2 runs (64 to 67 atoms): 18 to 30 s each on 16 vCPUs (AMD EPYC).", "RPBE single point on a slab in our DFT code, with a search for lower electronic states, 2 runs (64 to 67 atoms): 17 to 32 s each on 16 vCPUs (AMD EPYC).", "searches for saddles and their ends with a learned potential, and not DFT (67 atoms): 11 s on one shared H100.", "rev-vdW-DF2 force constants of an adsorbate by finite differences in our DFT code (67 atoms): 156 s on 16 vCPUs (AMD EPYC)."]}